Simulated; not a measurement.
{"formula": "MgNb2Rh3Bi3", "space_group": "Cc", "property": "band gap under pressure", "method": {"name": "r²SCAN, from cells of slightly less and more volume with the shape and atoms relaxed, at 0 K", "program": "dft", "known_error": "In our tests of r²SCAN on nine mostly stiff crystals without moments, the gap's dE/d ln V was on average 1.0 eV from the measured one and its dE/dP 7 meV per GPa, though a soft crystal's error per GPa can be many times that."}, "notes": ["The slopes leave out spin–orbit coupling, which can change them."], "caution": "Some of these results are doubtful; see the notes after them.", "structure": {"cell": {"a": 7.728, "b": 13.371, "c": 7.729, "beta": 109.62}, "sites": [["Mg", "4a", 0, 0.0861, 0], ["Nb", "4a", 0.002, 0.2513, 0.5087], ["Nb", "4a", 0.008, 0.4166, 0.0088], ["Rh", "4a", 0.3636, 0.405, 0.1158], ["Rh", "4a", 0.3729, 0.2395, 0.6406], ["Rh", "4a", 0.3988, 0.0838, 0.14], ["Bi", "4a", 0.2437, 0.0766, 0.7598], ["Bi", "4a", 0.2503, 0.2453, 0.2618], ["Bi", "4a", 0.2671, 0.4192, 0.7486]], "relaxed_in": "r²SCAN", "starting_structure": "a calculated one from the Open Quantum Materials Database"}, "values": {"gap_slope_with_pressure_meV_per_GPa": 4.7, "gap_slope_with_log_volume_eV": -0.62, "least_direct_gap_slope_with_log_volume_eV": -0.7, "hydrostatic_bulk_modulus_GPa": 131}, "ground_state": {"method": "r²SCAN", "program": "dft", "energy_above_hull_meV_per_atom": 0, "band_gap_eV": 0.85, "band_gap_with_spin_orbit_eV": 0.81, "magnetic_order": "none"}, "notes_on_the_results": {"notes": ["With 2% less and more volume (steps of 0.02 in ln V), and the shape and atoms relaxed, the pressure changes by +2.76 and −2.49 GPa, which is a bulk modulus of 131 GPa. Each 1% of volume changes a by 0.34%, b by 0.33% and c by 0.33%, and the angles too.", "The r²SCAN gap changes by +11 meV when squeezed and by −14 meV when stretched, so dE/d ln V is −0.62 eV and dE/dP is 4.7 meV per GPa.", "The least direct gap changes by +14 meV when squeezed and by −14 meV when stretched, so its dE/d ln V is −0.70 eV and its dE/dP is 5.3 meV per GPa.", "A slope of under 1 eV in the volume is within the method's error, so even its sign is unsure.", "The remaining notes are on the crystal's structure and ground state.", "The ground state's band edges weren't searched for again with spin–orbit coupling, so its gap with that may be too wide.", "Spin–orbit coupling narrows the gap in r²SCAN little, if at all. In our tests on such compounds of Pb, Bi or Po, that gap was typically 20 to 30% narrower than HSE06's, which may itself be too wide."]}, "run_times": {"this_property": ["r²SCAN relaxation in a fixed cell, 7 runs (18 atoms, 96 k-points): from 30 s to 61 s (both of those: 4 steps) on 16 vCPUs (AMD EPYC), summing to 4.8 min.", "r²SCAN single point with band energies, 3 runs (18 atoms): from 17 s (4×4×4 k-mesh, bands at 43 k-points) to 18 s (63 k-points, bands at 48 k-points) on 16 vCPUs (AMD EPYC), summing to 53 s.", "Together these used 90 vCPU-minutes."]}}